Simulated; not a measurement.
{"material": "amorphous SiO₂/largely crystalline HfO₂ with an oxide layer of 75% Sr and 25% Li", "family": "dipole layers between amorphous silica and largely crystalline hafnia", "design": {"dopant": "Sr", "codopant": "Li", "share": 25}, "added_cations_1e14_per_cm2": {"Li": 1.81, "Sr": 5.44}, "method": "Learned potentials made this structure. NEP89 quenched the two films, and PET-MAD relaxed them, and then, with every mass set to 25 u, melted the middle of the stack at 5000 K, held it at 3200 K for 4.5 ps, cooled it to 1400 K in 9 ps and then to 100 K, and relaxed it. r²SCAN at 500 eV (PAW, Γ point, dipole correction) then relaxed it for up to 12 steps, towards 0.12 eV/Å. Atoms tagged 0 stayed where the potentials put them, and those tagged 2 moved as one body. The undoped stacks' and crystalline oxides' values were calculated beforehand in the DFT code, with the same PAW files. A threshold shift is the vacuum step of a blank, which is the same stack with a layer of HfO₂, less this stack's.", "check_against_measurements": "This method missed its check: for six elements, differences between mean shifts were 0.32 V off, where 0.25 was allowed and predicting no change gives 0.44. That supports a large change's direction, and not its size. The other quantities are unchecked. No measured shift was compared for Li. Measured with Sr alone, in other stacks: the most negative of five caps of unknown dose (Kirsch et al., Applied Physics Letters, 2008), whose shifts were 0.25 to 0.6 V in size (Sivasubramani et al., VLSI Symposium 2007).", "limits": "There is no silicon channel, gate metal or fixed charge, and the layer was put at the interface by hand. The potentials have no explicit long-range electrostatics. PET-MAD's energies favour large dipoles more than r²SCAN's do, so it probably exaggerates differences between layers. The slab's free faces can set its gap. The melt's height is fixed by an assumed volume for each oxide, which the added thickness mostly repeats.", "note": "This is one small glass. Its step scatters from glass to glass by 0.6 to 1.2 V, depending on the layer, so only the mean of many is a prediction. A state's shares are as the DFT code divides it among the atoms, and another division would give other shares.", "zero_of_the_shifts": "The blank only adds HfO₂ to HfO₂, which should shift nothing, yet its vacuum step lies 0.26 ± 0.05 V from that of the stack with no layer, for an unknown cause. So the zero of these shifts is unsure by about that much, and those from the blank were mostly more negative than the measured ones.", "threshold_shift_of_all_cells_V": {"mean": -1.219, "standard_error": 0.075, "cells": 128, "mean_from_the_stack_with_no_layer": -0.954}, "r2SCAN": {"vacuum_step_hafnia_less_silica_eV": 0.381, "slab_gap_eV": 3.605, "highest_filled_state_shares": {"Si": 0.0, "O": 0.94, "Hf": 0.04, "Li": 0.0, "Sr": 0.02}, "lowest_empty_state_shares": {"Si": 0.27, "O": 0.67, "Hf": 0.0, "Li": 0.01, "Sr": 0.05}, "threshold_shift_V": -1.909, "largest_force_left_eV_per_angstrom": 0.074, "dopants": {"Li": {"effective_coordination_number": 2.93, "oxygen_bond_angstrom": 1.875, "share_of_its_oxygens_on_Si": 0.5, "share_of_its_oxygens_on_Hf": 0.5}, "Sr": {"effective_coordination_number": 5.17, "oxygen_bond_angstrom": 2.528, "share_of_its_oxygens_on_Si": 0.45, "share_of_its_oxygens_on_Hf": 0.64}}, "Si_O_Si_bridges": 44, "oxygens_on_one_Si": 8, "O_O_bonds": 0}, "structure_from_the_learned_potentials": {"cell_angstrom": [10.5, 10.5, 29.0], "elements": "Si O O O O O O O O O Si O Si O O Si Si Si O O O O Si O O O O O Si O O Si O O O Si Si O O O O O O O O Si O Si O O Si Si Si O Si Si Si Si O O Si O O Si O O O Si O O Si O O O Hf Hf Hf O O Hf Hf O O O O Hf O O O Hf O O Hf O O O Hf O O Hf Hf Hf O Hf O O O O Hf O Hf O O O Hf Hf O O O O Hf O Hf O Hf O O O O Hf O O O O O O O Hf O O O O Hf Hf O O Li O Sr O Li O O Sr Sr Sr Sr O Sr", "tags": "101111111000101100001001001001001111110001001000101111111000110011000111211211111111222211121212121221211221222221112122212122121222112111211222111111111111111", "positions_angstrom": [[5.408, 2.862, 11.125], [1.604, 3.578, 8.765], [8.856, 1.746, 9.655], [10.5, 3.147, 10.922], [4.672, 3.117, 12.56], [8.438, 9.643, 9.922], [4.266, 9.955, 13.224], [5.527, 4.419, 10.449], [5.413, 9.689, 10.866], [5.848, 6.997, 9.128], [1.526, 3.075, 7.232], [8.261, 9.441, 5.501], [7.648, 1.554, 12.765], [1.726, 1.472, 7.167], [9.379, 8.052, 11.918], [0.143, 7.641, 12.928], [8.939, 3.014, 6.147], [4.393, 4.19, 7.174], [9.164, 0.213, 7.624], [5.529, 4.785, 6.116], [0.533, 9.034, 13.658], [5.599, 0.946, 6.33], [9.341, 0.075, 6.006], [10.327, 9.292, 16.094], [7.541, 5.536, 7.685], [2.897, 3.779, 6.569], [2.589, 2.936, 14.154], [0.413, 10.182, 5.745], [8.28, 0.438, 8.945], [1.623, 7.365, 12.197], [4.138, 5.215, 8.407], [7.196, 8.347, 6.133], [1.395, 5.357, 10.625], [6.136, 8.076, 12.976], [0.561, 0.58, 10.272], [9.936, 1.638, 10.827], [1.338, 9.791, 9.593], [6.913, 2.46, 11.592], [1.435, 9.415, 7.985], [3.192, 10.084, 6.096], [8.231, 4.339, 5.444], [6.836, 0.151, 12.973], [5.116, 2.912, 7.87], [6.744, 0.899, 8.659], [8.498, 6.993, 9.813], [7.1, 5.345, 6.126], [7.702, 2.66, 7.171], [7.386, 6.855, 8.629], [2.83, 10.006, 10.241], [7.171, 6.848, 5.446], [1.37, 3.766, 10.349], [4.858, 5.772, 9.722], [1.124, 8.846, 15.237], [9.172, 1.241, 12.198], [4.394, 0.015, 9.923], [9.313, 8.34, 10.335], [5.644, 9.534, 12.515], [1.708, 10.411, 6.728], [7.702, 8.119, 7.663], [9.097, 1.572, 5.355], [3.107, 3.518, 12.787], [2.905, 5.174, 12.848], [4.488, 10.1, 8.325], [6.295, 1.896, 7.468], [0.378, 8.518, 9.961], [1.523, 7.276, 15.396], [5.653, 8.899, 6.151], [4.717, 10.113, 6.716], [10.487, 3.394, 6.658], [2.498, 3.105, 11.312], [2.444, 6.122, 11.591], [3.796, 6.473, 10.738], [4.702, 5.998, 23.644], [7.564, 5.358, 15.042], [4.934, 5.992, 18.081], [6.141, 9.501, 22.118], [10.338, 2.457, 18.11], [3.546, 6.051, 19.546], [8.545, 8.408, 17.633], [7.828, 0.705, 19.54], [2.384, 7.761, 19.408], [6.506, 0.665, 18.062], [6.379, 2.526, 19.934], [6.372, 5.922, 20.005], [2.261, 6.0, 23.593], [0.891, 2.5, 22.112], [9.953, 9.499, 23.644], [5.026, 0.75, 21.826], [1.155, 5.98, 20.091], [5.352, 2.446, 18.104], [2.421, 9.762, 15.206], [10.275, 7.75, 21.83], [5.06, 9.455, 18.213], [5.028, 7.748, 21.831], [3.7, 7.865, 17.788], [10.277, 4.25, 21.828], [10.26, 9.471, 18.209], [2.261, 2.5, 23.586], [8.779, 5.976, 19.007], [8.807, 4.248, 23.221], [6.144, 2.499, 22.122], [7.694, 4.389, 19.533], [9.953, 5.999, 23.644], [7.697, 7.776, 19.393], [3.578, 9.474, 19.697], [5.027, 4.248, 21.83], [2.302, 0.747, 21.631], [4.351, 5.698, 16.267], [0.892, 6.0, 22.118], [2.261, 9.503, 23.591], [3.554, 4.247, 23.218], [7.512, 2.502, 23.6], [7.555, 4.245, 21.637], [6.389, 9.493, 19.945], [2.294, 4.378, 19.51], [7.436, 3.604, 15.793], [7.554, 0.755, 21.637], [1.383, 2.495, 19.918], [7.554, 7.749, 21.636], [4.702, 9.498, 23.642], [3.555, 0.748, 23.216], [9.085, 0.751, 17.884], [6.141, 5.998, 22.12], [6.616, 4.286, 17.806], [3.556, 7.748, 23.22], [7.511, 9.503, 23.591], [6.159, 7.637, 18.085], [2.304, 4.251, 21.632], [1.092, 9.541, 19.951], [8.806, 7.749, 23.22], [9.955, 2.498, 23.641], [10.275, 0.749, 21.826], [0.793, 7.699, 18.155], [1.024, 4.238, 17.902], [4.702, 2.497, 23.645], [3.905, 1.01, 18.178], [1.066, 0.753, 17.962], [2.379, 0.618, 19.488], [7.512, 6.0, 23.593], [8.934, 9.487, 19.829], [8.985, 2.708, 19.556], [2.304, 7.749, 21.636], [0.892, 9.5, 22.116], [8.807, 0.749, 23.221], [7.751, 2.292, 14.193], [9.942, 6.477, 13.748], [0.057, 6.039, 18.754], [9.181, 3.318, 16.688], [3.999, 1.017, 15.138], [5.348, 9.694, 16.24], [2.423, 9.722, 13.107], [3.93, 3.837, 18.442], [5.744, 2.484, 16.144], [9.469, 6.665, 16.202], [7.696, 10.333, 15.998], [7.648, 6.246, 12.834], [4.196, 7.921, 15.168], [4.665, 1.632, 10.305], [2.224, 4.93, 15.683]]}, "structure_after_r2SCAN": {"cell_angstrom": [10.5, 10.5, 29.0], "elements": "Si O O O O O O O O O Si O Si O O Si Si Si O O O O Si O O O O O Si O O Si O O O Si Si O O O O O O O O Si O Si O O Si Si Si O Si Si Si Si O O Si O O Si O O O Si O O Si O O O Hf Hf Hf O O Hf Hf O O O O Hf O O O Hf O O Hf O O O Hf O O Hf Hf Hf O Hf O O O O Hf O Hf O O O Hf Hf O O O O Hf O Hf O Hf O O O O Hf O O O O O O O Hf O O O O Hf Hf O O Li O Sr O Li O O Sr Sr Sr Sr O Sr", "tags": "101111111000101100001001001001001111110001001000101111111000110011000111211211111111222211121212121221211221222221112122212122121222112111211222111111111111111", "positions_angstrom": [[5.402, 2.871, 11.107], [1.604, 3.578, 8.765], [8.883, 1.758, 9.61], [10.513, 3.16, 10.897], [4.681, 3.123, 12.548], [8.432, 9.649, 9.916], [4.291, 10.132, 13.144], [5.502, 4.425, 10.433], [5.455, 9.717, 10.832], [5.848, 6.997, 9.128], [1.526, 3.075, 7.232], [8.261, 9.441, 5.501], [7.673, 1.617, 12.715], [1.726, 1.472, 7.167], [9.394, 8.094, 11.909], [0.191, 7.71, 12.911], [8.939, 3.014, 6.147], [4.393, 4.19, 7.174], [9.164, 0.213, 7.624], [5.529, 4.785, 6.116], [0.579, 9.145, 13.552], [5.599, 0.946, 6.33], [9.341, 0.075, 6.006], [10.377, 9.449, 15.988], [7.541, 5.536, 7.685], [2.897, 3.779, 6.569], [2.58, 3.012, 14.138], [0.413, 10.182, 5.745], [8.28, 0.438, 8.945], [1.635, 7.406, 12.136], [4.138, 5.215, 8.407], [7.196, 8.347, 6.133], [1.401, 5.378, 10.6], [6.113, 8.173, 12.986], [0.576, 0.593, 10.24], [9.953, 1.653, 10.793], [1.347, 9.79, 9.595], [6.917, 2.47, 11.519], [1.435, 9.415, 7.985], [3.192, 10.084, 6.096], [8.231, 4.339, 5.444], [6.881, 0.211, 12.942], [5.116, 2.912, 7.87], [6.744, 0.899, 8.659], [8.507, 7.003, 9.8], [7.1, 5.345, 6.126], [7.702, 2.66, 7.171], [7.386, 6.855, 8.629], [2.839, 10.008, 10.231], [7.171, 6.848, 5.446], [1.382, 3.788, 10.345], [4.854, 5.78, 9.718], [1.166, 8.987, 15.141], [9.187, 1.261, 12.153], [4.399, 0.027, 9.924], [9.315, 8.354, 10.333], [5.663, 9.631, 12.493], [1.708, 10.411, 6.728], [7.702, 8.119, 7.663], [9.097, 1.572, 5.355], [3.123, 3.56, 12.771], [2.946, 5.218, 12.8], [4.488, 10.1, 8.325], [6.295, 1.896, 7.468], [0.374, 8.524, 9.938], [1.582, 7.421, 15.278], [5.653, 8.899, 6.151], [4.717, 10.113, 6.716], [10.487, 3.394, 6.658], [2.514, 3.136, 11.299], [2.45, 6.159, 11.557], [3.791, 6.516, 10.695], [4.8, 6.165, 23.528], [7.603, 5.504, 15.007], [5.016, 6.149, 17.985], [6.238, 9.668, 22.002], [10.432, 2.612, 18.001], [3.624, 6.213, 19.439], [8.602, 8.586, 17.522], [7.917, 0.87, 19.434], [2.455, 7.919, 19.294], [6.585, 0.818, 17.965], [6.474, 2.694, 19.822], [6.462, 6.077, 19.879], [2.358, 6.167, 23.477], [0.988, 2.667, 21.996], [10.05, 9.667, 23.528], [5.124, 0.918, 21.71], [1.239, 6.149, 19.971], [5.434, 2.602, 18.012], [2.452, 9.916, 15.104], [10.372, 7.917, 21.714], [5.137, 9.61, 18.13], [5.125, 7.916, 21.715], [3.778, 8.014, 17.688], [10.374, 4.418, 21.712], [10.341, 9.64, 18.104], [2.358, 2.667, 23.47], [8.862, 6.132, 18.862], [8.904, 4.415, 23.105], [6.241, 2.667, 22.007], [7.788, 4.547, 19.429], [10.05, 6.166, 23.528], [7.775, 7.935, 19.284], [3.654, 9.637, 19.585], [5.124, 4.416, 21.714], [2.4, 0.914, 21.515], [4.422, 5.834, 16.169], [0.989, 6.168, 22.002], [2.358, 9.67, 23.475], [3.652, 4.414, 23.103], [7.609, 2.67, 23.484], [7.652, 4.412, 21.521], [6.474, 9.646, 19.831], [2.373, 4.544, 19.408], [7.498, 3.742, 15.722], [7.652, 0.922, 21.521], [1.453, 2.656, 19.792], [7.651, 7.916, 21.52], [4.799, 9.666, 23.526], [3.652, 0.915, 23.1], [9.17, 0.917, 17.778], [6.238, 6.166, 22.004], [6.714, 4.418, 17.693], [3.653, 7.915, 23.104], [7.608, 9.67, 23.475], [6.238, 7.79, 17.974], [2.402, 4.418, 21.516], [1.174, 9.712, 19.823], [8.903, 7.916, 23.104], [10.052, 2.665, 23.525], [10.372, 0.916, 21.71], [0.857, 7.858, 18.033], [1.099, 4.41, 17.791], [4.799, 2.664, 23.529], [3.987, 1.174, 18.069], [1.159, 0.914, 17.833], [2.459, 0.782, 19.376], [7.609, 6.168, 23.477], [9.02, 9.647, 19.718], [9.078, 2.878, 19.437], [2.401, 7.916, 21.52], [0.989, 9.667, 22.0], [8.904, 0.916, 23.105], [7.796, 2.413, 14.1], [9.994, 6.55, 13.734], [0.15, 6.183, 18.636], [9.262, 3.468, 16.57], [4.052, 1.155, 15.127], [5.407, 9.844, 16.147], [2.455, 9.935, 13.116], [4.023, 3.994, 18.367], [5.812, 2.62, 16.049], [9.519, 6.782, 16.193], [7.759, 10.48, 15.917], [7.671, 6.382, 12.86], [4.238, 8.064, 15.113], [4.646, 1.648, 10.279], [2.278, 5.062, 15.616]]}, "run_times": ["melt and quench of 2 cells with the learned potential PET-MAD, 64 runs (159 atoms): 2,457 to 6,247 s each on 4 vCPUs (AMD EPYC, Intel Xeon).", "r²SCAN relaxation, 128 runs (159 atoms): 148 to 805 s each on 16 vCPUs (AMD EPYC, Intel Xeon).", "HSE06 single point, 4 runs (159 atoms): 485 to 818 s each on 16 vCPUs (AMD EPYC, Intel Xeon)."]}